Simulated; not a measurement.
{"formula": "Sr2YScS4", "space_group": "P2/m", "property": "plasma frequency and Fermi velocity", "method": {"name": "r²SCAN", "program": "The DFT code and BoltzTraP2 26.3.1", "known_error": "In our tests on 28 metals, its plasma frequencies missed the measured ones by 13% in the median and were mostly too high, most of all in the magnets Fe and FeSn, at 1.7 and 2.6 times the measured."}, "notes": ["BoltzTraP2 interpolated the bands from 6360 irreducible k-points. The sums over the Fermi surface are at 300 K, without spin–orbit coupling. The plasma frequency is Drude's, unscreened. All electrons are taken to have one mean free path λ, which isn't calculated. Correlations that make electrons heavier are left out."], "values": {"plasma_frequency_eV": 4.02, "rms_fermi_velocity_1e5_m_per_s": 5.88, "resistivity_times_mean_free_path_1e-16_ohm_m2": 18.8, "lowest_plasma_frequency_eV": 3.45, "highest_plasma_frequency_eV": 4.36, "resistivity_times_mean_free_path_along_best_axis_1e-16_ohm_m2": 16.4, "resistivity_times_mean_free_path_along_worst_axis_1e-16_ohm_m2": 24.3}, "structure": {"cell": {"a": 6.871, "b": 3.975, "c": 7.073, "beta": 108.91}, "sites": [["Sr", "1a", 0, 0, 0], ["Sr", "1e", 0.5, 0.5, 0], ["Y", "1f", 0, 0.5, 0.5], ["Sc", "1g", 0.5, 0, 0.5], ["S", "2m", 0.249, 0, 0.7253], ["S", "2n", 0.2665, 0.5, 0.2792]], "relaxed_in": "r²SCAN", "starting_structure": "a calculated one from the Alexandria database"}, "ground_state": {"method": "r²SCAN", "program": "dft", "energy_above_hull_meV_per_atom": 67, "magnetic_order": "none"}, "notes_on_the_results": {"notes": ["The plasma frequency is 4.36 eV along a, 4.19 along b and 3.45 normal to the ab plane, with a root mean square of 4.02. On their own k-mesh, these sums have 0.41 states per eV and atom at the Fermi level.", "The resistivity times λ is 16.4 × 10⁻¹⁶ Ω m² along a, 17.4 along b and 24.3 normal to the ab plane, with a harmonic mean of 18.8."]}, "run_times": {"this_property": ["r²SCAN single point with band energies, 11 runs (8 atoms, 240 k-points): from 7 s (bands at 320 k-points) to 33 s (bands at 2,322 k-points) on 16 vCPUs (AMD EPYC), summing to 3.3 min.", "BoltzTraP2, band interpolation and Boltzmann transport, 4 runs (8 atoms, 4 bands): from 4 s (113 irreducible k-points) to 27 s (2,322 irreducible k-points) on 4 vCPUs (AMD EPYC), summing to 42 s.", "BoltzTraP2, band interpolation and Boltzmann transport (8 atoms, 4 bands, 6,360 irreducible k-points): 1.8 min on 32 vCPUs (AMD EPYC).", "Together these used 1.9 vCPU-hours."]}}